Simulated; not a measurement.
{"formula": "Mg2AgSn", "space_group": "P2_1/m", "property": "Bader charges", "method": {"name": "r²SCAN, with Bader's analysis of the density", "program": "our DFT code", "known_error": "In our tests on over 100 crystals, our DFT code's and VASP's mean charges of an element differed by 0.01 e in the median, and by about 0.3 e at most, in perchlorates, where our DFT code's match a calculation with all the electrons."}, "notes": ["A Bader charge is not an oxidation state: in a salt it's usually smaller, and in an alloy it also counts how the atoms share the space.", "Our own script averages the atoms' charges, and gives any maximum of the density on a bond between two like atoms of a non-metal or metalloid to those atoms.", "Electrons between the atoms, as in an electride, count as an atom's unless the density has a maximum there.", "The values leave out spin–orbit coupling."], "structure": {"cell": {"a": 5.699, "b": 4.564, "c": 6.953, "beta": 109.71}, "sites": [["Mg", "2e", 0.1497, 0.25, 0.4245], ["Mg", "2e", 0.2344, 0.25, 0.9113], ["Ag", "2e", 0.6321, 0.25, 0.3147], ["Sn", "2e", 0.6896, 0.25, 0.7826]], "relaxed_in": "r²SCAN", "starting_structure": "a calculated one from the Alexandria database"}, "values": {"mean_charges_e": {"Mg": 1.51, "Ag": -1.61, "Sn": -1.42}, "mean_basin_volumes_Å3": {"Mg": 7.4, "Ag": 32.5, "Sn": 37.8}}, "ground_state": {"method": "r²SCAN", "program": "our DFT code", "energy_above_hull_meV_per_atom": 75, "magnetic_order": "none"}, "run_times": {"this_property": ["Our DFT code, r²SCAN single point with Bader charges (8 atoms, 504 k-points): 8 s on 16 vCPUs (Intel Xeon)."]}}